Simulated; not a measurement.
{"formula": "Sr2SmSbO6", "space_group": "P2_1/c", "property": "point defect", "of": {"defect": "Sm on Sr's site"}, "method": {"name": "HSE06 supercell at one k-point, with the atoms held where r²SCAN left them after a search in PBEsol, and corrected for its size, with the 4f electrons of Sm held in the core, as many as Sm³⁺ has", "program": "VASP 6.6.1, with our DFT code for the band gap and the permittivities, and pydefect 0.10.1 for the correction", "known_error": "This sort of defect wasn't checked systematically, but donors' levels deeper than 0.1 eV were 0.3 eV from measured ones on average, and anion vacancies' 0.5 eV; any level at which the 4f shell of Sm gains or loses an electron is missing, and so is any charge that needs one."}, "notes": ["Charges from +1 to −1 were calculated, in a supercell of 80 atoms whose images lie 11.7 Å apart. There, at one mean-value k-point, away from Γ, VASP relaxed eleven defect structures with PBEsol, and then, with r²SCAN, the best at each charge that the defect held. A relaxation stops, often at its first step in the second functional, once it is predicted to gain under 4 meV more in the first or 8 meV in the second, and that gain is counted. One that runs out of steps may have up to 50 meV left. The size correction (after Kumagai and Oba) uses a static permittivity of 15.8 to 18.6 by axis.", "This Sm has its usual valence at a charge of +1, so at −1 the last electrons may be trapped on the host's atoms beside it. Only the nearest neighbours are listed, so longer bonds may be left out.", "The remaining notes are on the crystal's structure and ground state.", "Sm is calculated as trivalent, with its 4f electrons held in the core, so their moment and levels are left out. Its PAW file is pslibrary's, regenerated with an added f projector that was set by agreement with VASP.", "Sm's empty 4f level may really lie below the conduction band, and narrow the gap.", "The gap in r²SCAN is usually too narrow, unless a real 4f level lies inside it.", "The ground state's values with spin–orbit coupling are our DFT code's without it, plus the changes that VASP finds in r²SCAN, since our DFT code can't add it with our PAW files that hold 4f electrons in the core."], "caution": "Some of these results are doubtful; see the notes after them.", "values": {"host_band_gap_eV": 5.63, "stable_charges": null, "transition_levels": [{"charges": "+1/-1", "above_valence_band_eV": null, "below_conduction_band_eV": null}]}, "structure": {"cell": {"a": 5.859, "b": 5.948, "c": 10.159, "beta": 124.89}, "sites": [["Sr", "4e", 0.2602, 0.0388, 0.7503], ["Sm", "2a", 0, 0, 0], ["Sb", "2d", 0.5, 0, 0.5], ["O", "4e", 0.1845, 0.0268, 0.2691], ["O", "4e", 0.2714, 0.6933, 0.0429], ["O", "4e", 0.3582, 0.2276, 0.0473]], "relaxed_in": "r²SCAN", "starting_structure": "a calculated one from the Materials Project"}, "ground_state": {"method": "r²SCAN", "program": "our DFT code", "energy_above_hull_meV_per_atom": 0, "magnetic_order_without_4f_moments": "none"}, "notes_on_the_results": {"notes": ["VASP then ran HSE06 on three of the defect's structures and on the perfect cell, with the atoms held. Those are the states that were stable in r²SCAN or might become so, and the hybrid hasn't tested any other charge. The valence-band top is the perfect cell's highest level, moved by r²SCAN's step from its k-point to the true top, and the gap of 5.6 eV is HSE06's by our DFT code. These values leave out spin–orbit coupling, which hardly changes the ground state's gap. The 4f electrons of Sm are held in the core, so any band edge, level or trapping that they would bring is left out.", "As the Fermi level rises through the gap, the defect's charge seems to go from +1 to −1. (+1/−1) isn't settled: at a charge of 0, the study in r²SCAN, with self-interaction taken out, traps its electron, and the hybrid binds it less than that study does, and by under 0.6 eV if at all, on a structure from that study. Whatever that state's energy, the charges +1 and −1 cross 4.58 eV above the valence-band top and 1.05 eV below the conduction-band bottom, so the donor level is at least that deep. The charge of −1 may not be stable at all, since the state at a charge of 0 may lie lower.", "Counting from the valence-band top, the study from r²SCAN's energies, in the same gap, has (+1/0) at 4.51 eV; (0/−1) unsettled at 4.84 eV. That study's energy at a charge of 0 isn't plain r²SCAN's, whose self-interaction tends to spread a carrier. The trapped electron's energy is taken from its orbital, as calculated in the same structure without that carrier. Not all of that study's levels are settled.", "At a charge of +1, it has 8 O at 2.38 to 2.89 Å, where Sr had 8 O at 2.53 to 2.97 Å. At a charge of −1, it has 8 O at 2.13 to 3.11 Å, where Sr had 8 O at 2.53 to 2.97 Å, and one O atom has moved 0.8 Å towards the defect's site.", "With self-interaction taken out, the study in r²SCAN traps an electron 1.12 eV from the conduction-band bottom, at a charge of 0. Methods can differ by half an eV or more on such a carrier, even on one structure.", "These further numbers aren't settled. A state at a charge of 0 isn't counted, since a carrier is bound less than in r²SCAN with its self-interaction taken out. If it is counted, then by HSE06's own states, at +1, 0 and −1, the metastable (+1/0) lies 0.57 eV below the conduction-band bottom.", "HSE06 often makes so wide a gap too narrow, by a few tenths of an eV or, in the widest, by over 2 eV, so levels may lie further from one edge or both than is given, and one just inside the true gap may be missed.", "The remaining notes are on the crystal's structure and ground state.", "Learned potentials relaxed some other structures of this formula and put them higher, and DFT didn't calculate them, so one may still be lower."]}, "run_times": {"this_property": ["Our DFT code, r²SCAN single point (20 atoms, 36 k-points): 9 s on 4 vCPUs (Intel Xeon).", "Our DFT code, HSE06 single point with band energies (20 atoms, 24 k-points, bands at 3 k-points): 2.2 min on 16 vCPUs (Intel Xeon).", "Our DFT code, r²SCAN single point with band energies (20 atoms, 64 k-points, bands at 4 k-points): 31 s on 4 vCPUs (Intel Xeon).", "Our DFT code, r²SCAN DFPT Γ-point phonons, permittivity and Born charges with their ground state (20 atoms, 36 k-points, 144-point k-mesh for the field's response in a reduced basis): 7.5 min on 16 vCPUs (AMD EPYC).", "pydefect, finite-size charge corrections, 20 runs: 1 to 3 s each on 4 vCPUs (AMD EPYC), summing to 43 s.", "Its runs, timed or not, include those on the perfect crystal, and the semilocal search for the defect's structures."]}}